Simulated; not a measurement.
{"formula": "Pb2SiS4", "space_group": "P2_1/c", "property": "spin–orbit splittings at the band edges", "method": {"name": "r²SCAN with spin–orbit coupling", "program": "dft", "known_error": "In our tests on 11 semiconductors with no atom heavier than tellurium, r²SCAN's split-off energies were typically 5% under the measured ones (in Carrier and Wei, arXiv:cond-mat/0403409), while its gaps are usually too narrow, and its spin splittings have had only one test against measurement (Sakano et al., arXiv:1205.3005)."}, "notes": ["The bands, and so the gap, were made self-consistent with spin–orbit coupling, with no atom moved.", "The crystal has an inversion, which with time reversal keeps every level twofold, so no band's spins are split.", "Coordinates of k are in the reciprocal axes of the conventional cell.", "The remaining notes are on the crystal's structure and ground state.", "The gap in r²SCAN is typically 20 to 30% too narrow, by our tests.", "With spin–orbit coupling a gap in r²SCAN is usually too narrow, so it needn't be nearer the real one than the gap without."], "caution": "The crystal's structure or ground state is in some doubt; see the notes after the results.", "values": {"r²SCAN_gap_without_the_coupling_eV": 2.53, "r²SCAN_gap_with_the_coupling_eV": 2.07, "valence_top_at": "near k = (0.33, 0, −0.33)", "conduction_bottom_at": "near k = (0.48, 0, −0.06)", "valence_spin_splitting_meV": 0, "valence_spin_splitting_coefficient_α_eV_Å": 0, "conduction_spin_splitting_meV": 0, "conduction_spin_splitting_coefficient_α_eV_Å": 0}, "structure": {"cell": {"a": 6.637, "b": 6.823, "c": 16.862, "beta": 108.56}, "sites": [["Pb", "4e", 0.2436, 0.2949, 0.0215], ["Pb", "4e", 0.2641, 0.1739, 0.7897], ["Si", "4e", 0.2103, 0.7419, 0.3977], ["S", "4e", -0.0056, 0.489, 0.1396], ["S", "4e", -0.0153, 0.5099, 0.6243], ["S", "4e", 0.3807, 0.7221, 0.0273], ["S", "4e", 0.42, 0.7161, 0.3251]], "relaxed_in": "r²SCAN", "starting_structure": "a measured one from the Crystallography Open Database"}, "ground_state": {"method": "r²SCAN", "program": "dft", "energy_above_hull_meV_per_atom": 5, "magnetic_order": "none"}, "notes_on_the_results": {"notes": ["Without the coupling, the conduction edge at the zone-boundary point k = (0.5, 0, 0) has three levels within 272 meV. With it, the second pair of levels there lies 63 meV higher than the first, and the third 229 meV higher. The closest fit to one threefold level has a split-off energy of under 1 meV. That doesn't count as a value, since the fit misses one of the levels by 31 meV.", "Without the coupling, the valence edge isn't a threefold level that lies clear of the other bands, so it gets no split-off energy.", "The remaining notes are on the crystal's structure and ground state.", "Its volume ends 6% larger than in the measured structure from which it began, which is beyond the usual error.", "The crystal lies 5 meV per atom above another structure of this formula, one built by analogy with a form of Pb₂SiSe₄, in space group P2_1/c too but with its atoms arranged differently."]}, "run_times": {"this_property": ["r²SCAN+SOC single point with band energies (28 atoms, 18 k-points, with a search for the band edges over many further k-points): 45 s on 16 vCPUs (AMD EPYC)."]}}